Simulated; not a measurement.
{"formula": "SrTa2V2O11", "space_group": "Cm", "property": "band gap under pressure", "method": {"name": "r²SCAN, from cells of slightly less and more volume with the shape and atoms relaxed, at 0 K", "program": "dft", "known_error": "In our tests of r²SCAN on nine mostly stiff crystals without moments, the gap's dE/d ln V was on average 1.0 eV from the measured one and its dE/dP 7 meV per GPa, though a soft crystal's error per GPa can be many times that."}, "notes": ["The slopes leave out spin–orbit coupling, which can change them.", "The remaining notes are on the crystal's structure and ground state.", "In our tests on thirteen oxides of pentavalent V, the gap in r²SCAN was from 13% narrower than the measured one to 30% wider, and more often wider."], "caution": "Some of these results are doubtful; see the notes after them.", "values": {"gap_slope_with_pressure_meV_per_GPa": 28.7, "gap_slope_with_log_volume_eV": -2.31, "least_direct_gap_slope_with_log_volume_eV": -2.31, "hydrostatic_bulk_modulus_GPa": 80.6}, "structure": {"cell": {"a": 9.527, "b": 5.549, "c": 9.515, "beta": 109.22}, "sites": [["Sr", "2a", 0, 0, 0], ["Ta", "2a", 0.0858, 0, 0.3892], ["Ta", "2a", 0.8266, 0, 0.6119], ["V", "2a", 0.3655, 0, 0.1852], ["V", "2a", 0.5732, 0, 0.8155], ["O", "2a", 0.2313, 0, 0.2701], ["O", "2a", 0.2725, 0, 1.0066], ["O", "2a", 0.5996, 0, -0.0059], ["O", "2a", 0.746, 0, 0.7882], ["O", "2a", 0.9288, 0, 0.4705], ["O", "4b", 0.1932, 0.2504, 0.5154], ["O", "4b", 0.4742, 0.2597, 0.2267], ["O", "4b", 0.4739, 0.2594, 0.7453]], "relaxed_in": "r²SCAN", "starting_structure": "a calculated one from the Open Quantum Materials Database"}, "ground_state": {"method": "r²SCAN", "program": "dft", "energy_above_hull_meV_per_atom": 0, "band_gap_eV": 3.17, "band_gap_with_spin_orbit_eV": 3.1, "magnetic_order": "none"}, "notes_on_the_results": {"notes": ["With 2% less and more volume (steps of 0.02 in ln V), and the shape and atoms relaxed, the pressure changes by +1.66 and −1.57 GPa, which is a bulk modulus of 80.6 GPa. Each 1% of volume changes a by 0.29%, b by 0.19% and c by 0.54%, and the angles too.", "The r²SCAN gap changes by +48 meV when squeezed and by −44 meV when stretched, so dE/d ln V is −2.31 eV and dE/dP is 28.7 meV per GPa.", "The gap stays direct, so the least direct gap has nearly the same slope.", "Its elastic constants didn't settle whether the structure is mechanically stable, and these results are for it with its symmetry kept."]}, "run_times": {"this_property": ["r²SCAN relaxation in a fixed cell, 9 runs (16 atoms, 192 k-points): from 33 s (4 steps) to 2.0 min (8 steps) on 16 vCPUs, summing to 11 min.", "r²SCAN single point with band energies, 3 runs (16 atoms, bands at 61 k-points): from 7 s (32 k-points) to 9 s (48 k-points) on 16 vCPUs (AMD EPYC), summing to 23 s.", "Together these used 3.0 vCPU-hours."]}}